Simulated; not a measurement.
{"formula": "Ca6Si2NF", "space_group": "Fm-3m", "property": "band gap under pressure", "method": {"name": "r²SCAN, from cells of slightly less and more volume with the shape and atoms relaxed, at 0 K", "program": "dft", "known_error": "In our tests of r²SCAN on nine mostly stiff crystals without moments, the gap's dE/d ln V was on average 1.0 eV from the measured one and its dE/dP 7 meV per GPa, though a soft crystal's error per GPa can be many times that."}, "caution": "The crystal's structure or ground state is in some doubt; see the notes after the results.", "values": {"gap_slope_with_pressure_meV_per_GPa": -27.3, "gap_slope_with_log_volume_eV": 1.51, "least_direct_gap_slope_with_log_volume_eV": 1.51, "hydrostatic_bulk_modulus_GPa": 55.4}, "structure": {"cell": {"a": 9.524}, "sites": [["Ca", "24e", 0.2426, 0, 0], ["Si", "8c", 0.25, 0.25, 0.25], ["N", "4a", 0, 0, 0], ["F", "4b", 0.5, 0.5, 0.5]], "relaxed_in": "r²SCAN", "starting_structure": "a calculated one from the Alexandria database"}, "ground_state": {"method": "r²SCAN", "program": "dft", "energy_above_hull_meV_per_atom": 0, "band_gap_eV": 0.39, "magnetic_order": "none"}, "notes_on_the_results": {"notes": ["With 1% less and more volume (steps of 0.01 in ln V), and the shape and atoms relaxed, the pressure changes by +0.57 and −0.54 GPa, which is a bulk modulus of 55.4 GPa.", "The r²SCAN gap changes by −15 meV when squeezed and by +15 meV when stretched, so dE/d ln V is 1.51 eV and dE/dP is −27.3 meV per GPa.", "The gap stays direct, so the least direct gap has nearly the same slope.", "The remaining notes are on the crystal's structure and ground state.", "In r²SCAN, a gap as narrow as this crystal's is often half the real one, or less."]}, "run_times": {"this_property": ["r²SCAN relaxation in a fixed cell, 3 runs (10 atoms, 6×6×6 k-mesh): from 9 s (1 step) to 17 s (3 steps) on 4 vCPUs (AMD EPYC), summing to 39 s.", "r²SCAN single point with band energies, 3 runs (10 atoms, 5×5×5 k-mesh, bands at 22 k-points): 9 to 11 s each on 4 vCPUs (AMD EPYC), summing to 31 s.", "Together these used 4.7 vCPU-minutes."]}}